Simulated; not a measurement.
{"formula": "Na2Co(SeO4)2·2H2O", "space_group": "P-1", "property": "band gap and magnetic moments under pressure", "method": {"name": "r²SCAN+U (U = 2.3 eV on Co), from cells of slightly less and more volume with the shape and atoms relaxed, at 0 K", "program": "dft", "known_error": "In our tests of r²SCAN on nine mostly stiff crystals without moments, the gap's dE/d ln V was on average 1.0 eV from the measured one and its dE/dP 7 meV per GPa, though a soft crystal's error per GPa can be many times that, and those tests say nothing of a magnet's slopes."}, "notes": ["The remaining notes are on the crystal's structure and ground state.", "In our tests on oxides, the gap in r²SCAN with a U missed measured ones by 0.5 eV on average, and was about as often too wide as too narrow.", "r²SCAN+U can choose the wrong magnetic order, or give one to a crystal that really has none."], "caution": "Some of these results are doubtful; see the notes after them.", "values": {"gap_slope_with_pressure_meV_per_GPa": -1.8, "gap_slope_with_log_volume_eV": 0.09, "least_direct_gap_slope_with_log_volume_eV": 0.18, "log_moment_slope_with_log_volume": -0.01, "hydrostatic_bulk_modulus_GPa": 47.0}, "structure": {"cell": {"a": 5.526, "b": 5.939, "c": 7.172, "alpha": 108.56, "beta": 98.63, "gamma": 107.51}, "sites": [["Na", "2i", 0.3442, 0.7186, 0.2504], ["Co", "1a", 0, 0, 0], ["H", "2i", 0.0807, 0.1554, 0.7012], ["H", "2i", 0.14, 0.1218, 0.3905], ["Se", "2i", 0.3289, 0.6663, 0.7601], ["O", "2i", 0.0695, 0.9584, 0.2721], ["O", "2i", 0.0787, 0.6626, 0.8647], ["O", "2i", 0.2843, 0.3656, 0.6281], ["O", "2i", 0.3509, 0.8314, 0.6167], ["O", "2i", 0.4023, 0.228, 0.0489]], "relaxed_in": "r²SCAN+U (U = 2.3 eV on Co)", "starting_structure": "a measured one from the Crystallography Open Database"}, "ground_state": {"method": "r²SCAN+U", "program": "dft", "energy_above_hull_meV_per_atom": 0, "band_gap_eV": 3.54, "magnetic_order": "antiferromagnetic"}, "notes_on_the_results": {"notes": ["With 2% less and more volume (steps of 0.02 in ln V), and the shape and atoms relaxed, in the same magnetic order, the pressure changes by +0.99 and −0.89 GPa, which is a bulk modulus of 47.0 GPa. Each 1% of volume changes a by 0.28%, b by 0.29% and c by 0.48%, and the angles too.", "The r²SCAN+U gap changes by −2 meV when squeezed and by +1 meV when stretched, so dE/d ln V is 0.09 eV and dE/dP is −1.8 meV per GPa.", "The least direct gap changes by −4 meV when squeezed and by +3 meV when stretched, so its dE/d ln V is 0.18 eV and its dE/dP is −3.8 meV per GPa.", "The integral of the spin density's size, which is 0.16 μB per atom, changes by +0.01% when squeezed and by −0.01% when stretched, so d ln m/d ln V is −0.01.", "A slope of under 1 eV in the volume is within the method's error, so even its sign is unsure."]}, "run_times": {"this_property": ["r²SCAN+U relaxation in a fixed cell, 9 runs (38 atoms, 112 k-points, spin-polarised): from 59 s (2 steps) to 3.5 min (7 steps) on 16 vCPUs (AMD EPYC), summing to 20 min.", "r²SCAN+U single point with band energies, 3 runs (38 atoms, 112 k-points, bands at 77 k-points, spin-polarised): 68 to 81 s each on 16 vCPUs (AMD EPYC), summing to 3.8 min.", "Together these used 6.3 vCPU-hours."]}}